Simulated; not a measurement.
{"formula": "Co13Ir2", "space_group": "P-1", "property": "surface energy and work function", "of": {"face": "(1 -2 1)", "termination": "Co13Ir2, with Co13Ir2 at 2.07 Å beneath it as cut"}, "method": {"name": "r²SCAN on a slab", "program": "dft", "known_error": "In our r²SCAN tests on four faces of Fe and Ni, work functions were 0.25 to 1.0 eV too low, and Fe's mean surface energy matched measurement; other magnets' are untested."}, "notes": ["The slab was started in the crystal's magnetic order, and no other was tried at the face.", "The surface stress is rough: in our test on one face of a metal, it went from 0.8 to 1.9 N/m with the mesh and the thickness.", "The moments are sizes, for each element's outermost atoms, however deep those lie. Each is within a sphere whose radius is about 0.4 of its atom's shortest bond, so a change in that bond at the face changes the value by that alone.", "The cut breaks 40.9 Co–Co (2.48 to 2.60 Å), 12.0 Co–Ir (2.52 to 2.59 Å) and 1.2 Ir–Ir (2.62 Å) bonds per nm², for the two new faces together.", "The slab is bare and stoichiometric. A learned potential (PET-OMat) chose its cut and starting positions, from which r²SCAN relaxed it. A reconstruction may have been missed, and no other thickness was tried.", "The values leave out spin–orbit coupling.", "The remaining notes are on the crystal's structure and ground state.", "r²SCAN puts the magnetic metals Cr, Fe and Co too low in energy beside many of their compounds, so one that has been made can seem unstable, most of all where that element is among its competing phases.", "The magnetic orders were compared without spin–orbit coupling, which is strong on Ir, and can change which is lowest.", "r²SCAN can give a metal moments that are too large, or that the real one lacks, and can choose the wrong order."], "values": {"surface_energy_J_per_m2": 2.28, "work_function_eV": 5.13, "tensile_surface_stress_averaged_over_directions_N_per_m": 3.3, "outer_atoms_move_out_from_slab_middle_A": {"Co": -0.08, "Ir": 0.0}, "moment_within_spheres_of_topmost_atoms_μB": {"Co": 2.04, "Ir": 0.77}, "their_moment_within_spheres_in_the_crystal_μB": {"Co": 2.0, "Ir": 0.78}}, "structure": {"cell": {"a": 4.383, "b": 5.679, "c": 7.57, "alpha": 72.52, "beta": 73.49, "gamma": 82.7}, "sites": [["Co", "1a", 0, 0, 0], ["Co", "2i", 0.0691, 0.3967, 0.7422], ["Co", "2i", 0.2016, 0.2054, 0.1926], ["Co", "2i", 0.2675, 0.6003, 0.9352], ["Co", "2i", 0.3328, 0.9974, 0.6749], ["Co", "2i", 0.4054, 0.4002, 0.3922], ["Co", "2i", 0.4683, 0.8003, 0.1278], ["Ir", "2i", 0.1371, 0.7946, 0.4647]], "relaxed_in": "r²SCAN", "starting_structure": "a calculated one from the Alexandria database", "slab": {"atoms": 75, "thickness_A": 10.3, "surface_cell": {"a": 7.59, "b": 11.03, "gamma": 83.3}}}, "ground_state": {"method": "r²SCAN", "program": "dft", "energy_above_hull_meV_per_atom": 21, "magnetic_order": "ferromagnetic"}, "run_times": {"this_property": ["The learned potential PET-OMat, first guess at the structure, which DFT may not use (15 atoms): 8 s on 4 vCPUs (Intel Xeon).", "The learned potential PET-OMat, screening and relaxations of candidate slabs, 3 runs (at most 96 atoms): from 30 s (1 face) to 3.8 min (19 faces) on 16 vCPUs (Intel Xeon), summing to 5.0 min.", "r²SCAN relaxation in a fixed cell, 3 runs (75 atoms, spin-polarised, cell with vacuum): from 3.4 min (18 k-points, 4 steps) to 9.0 min (20 k-points, 4 steps) on 16 vCPUs, summing to 16 min.", "r²SCAN single point, 6 runs (spin-polarised): from 90 s (15 atoms, 1,280 k-points) to 13 min (75 atoms, 40 k-points, cell with vacuum) on 16 vCPUs, summing to 38 min.", "Together these used 16 vCPU-hours.", "These runs were for 3 cuts of its faces together."]}}